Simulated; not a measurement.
{"series": "Loss of iPr from As(iPr)Z2 as a radical, in the gas", "what_changes": "the ligand Z, which stays", "about": "These values are gathered from the members' own records, and the series may have further members that aren't given here. A pair of members is compared in the methods that have both. The methods disagree on it if two put it in opposite orders, each by more than any stated margin, and it's otherwise too close to tell if one is within that margin. Signs are counted likewise. A percentage is null where the mean size is within the margin. Agreement between methods doesn't show that they're right.", "quantities": [{"quantity": "the reaction's enthalpy at 298 K, in kJ/mol", "methods_and_checks": ["Single points, in Gaussian bases, on PBE0-D3(BJ) structures, with shared vibrational and spin–orbit terms. CCSD(T) is in a triple-zeta basis, with MP2's correction to quadruple zeta. A member may never have been made. The check that follows covers only the members that are marked as within it. On 36 measured main-group bond enthalpies (nearly all to H, halogens or alkyls, and none of them to Ga or In), ωB97M-V is off by a mean of 10 kJ/mol (3.1%), and passes the marks that were set beforehand."], "members": [{"member": "AsH2(iPr) (Z = H)", "note": "It's within the check.", "ωB97M-V": 240.5, "PBE0-D3(BJ)": 235.0, "r²SCAN-D4": 218.6, "ωB97M(2)": 252.9, "CCSD(T)": 247.9}, {"member": "AsMe2(iPr) (Z = Me)", "note": "It's within the check.", "ωB97M-V": 248.8, "PBE0-D3(BJ)": 239.9, "r²SCAN-D4": 223.8, "ωB97M(2)": 261.5, "CCSD(T)": 257.5}, {"member": "As(iPr)3 (Z = iPr, isopropyl)", "note": "It's within the check.", "ωB97M-V": 240.8, "PBE0-D3(BJ)": 230.5, "r²SCAN-D4": 213.2, "ωB97M(2)": 251.7, "CCSD(T)": 247.7}, {"member": "As(iPr)Cl2 (Z = Cl)", "note": "It's within the check.", "ωB97M-V": 244.6, "PBE0-D3(BJ)": 236.3, "r²SCAN-D4": 219.8, "ωB97M(2)": 257.2, "CCSD(T)": 253.2}], "agreement": {"margin": 4.0, "all methods": {"on_each_member's_sign": {"agree": 4, "disagree": 0}, "on_each_pair's_order": {"agree": 2, "disagree": 0, "too_close_to_tell": 4}}, "PBE0-D3(BJ) against ωB97M-V": {"on_each_member's_sign": {"agree": 4, "disagree": 0}, "on_each_pair's_order": {"agree": 2, "disagree": 0, "too_close_to_tell": 4}, "mean_difference": -8.25, "mean_absolute_difference_as_percent_of_the_mean_size": 3.4, "mean_absolute_difference_in_changes_between_members_as_percent_of_their_mean_size": 52.3}, "r²SCAN-D4 against ωB97M-V": {"on_each_member's_sign": {"agree": 4, "disagree": 0}, "on_each_pair's_order": {"agree": 2, "disagree": 0, "too_close_to_tell": 4}, "mean_difference": -24.8, "mean_absolute_difference_as_percent_of_the_mean_size": 10.2, "mean_absolute_difference_in_changes_between_members_as_percent_of_their_mean_size": 60.3}, "ωB97M(2) against ωB97M-V": {"on_each_member's_sign": {"agree": 4, "disagree": 0}, "on_each_pair's_order": {"agree": 4, "disagree": 0, "too_close_to_tell": 2}, "mean_difference": 12.1, "mean_absolute_difference_as_percent_of_the_mean_size": 5.0, "mean_absolute_difference_in_changes_between_members_as_percent_of_their_mean_size": 19.5}, "CCSD(T) against ωB97M-V": {"on_each_member's_sign": {"agree": 4, "disagree": 0}, "on_each_pair's_order": {"agree": 4, "disagree": 0, "too_close_to_tell": 2}, "mean_difference": 7.9, "mean_absolute_difference_as_percent_of_the_mean_size": 3.2, "mean_absolute_difference_in_changes_between_members_as_percent_of_their_mean_size": 23.0}}}, {"quantity": "the length of the bond that breaks, in Å", "methods_and_checks": ["Relaxed in PBE0-D3(BJ), in the DFT code. On 33 measured gas-phase bond lengths, PBE0-D3(BJ) is off by a mean of 0.009 Å (0.5%), and passes the marks that were set beforehand."], "members": [{"member": "AsH2(iPr) (Z = H)", "PBE0-D3(BJ)": 1.986}, {"member": "AsMe2(iPr) (Z = Me)", "PBE0-D3(BJ)": 1.983}, {"member": "As(iPr)3 (Z = iPr, isopropyl)", "PBE0-D3(BJ)": 2.002}, {"member": "As(iPr)Cl2 (Z = Cl)", "PBE0-D3(BJ)": 1.977}]}]}